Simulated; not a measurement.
{"formula": "Pr3GdAl4O12", "space_group": "R32", "property": "band gap", "method": {"name": "HSE06, without phonons or spin–orbit coupling", "program": "our DFT code", "known_error": "In our tests on crystals other than halides to which it gave 4 to 6 eV, HSE06 missed 14 measured band gaps by 0.4 eV on average, nearly always too narrow, and 28 edges of absorption by as much, either way."}, "notes": ["Whether the gap is direct is left open, since the calculated cell is nearly 4 copies of a smaller one, whose bands it folds together.", "Real 4f levels can lie within the gap, and absorb light below it.", "HSE06 with spin–orbit coupling isn't set up here for magnets.", "The remaining notes are on the crystal's structure and ground state.", "Pr is calculated as trivalent, with its 4f electrons held in the core, so their moment and levels are left out. Its PAW file is pslibrary's, regenerated with an added f projector that was set by agreement with VASP.", "Pr's filled 4f level can really lie above the anions' bands, and narrow the gap greatly. Pr₂O₃'s measured optical gap is 3.9 eV (quoted by Boust et al., arXiv:2110.00400), while in our test HSE06 gave 5.3 with Pr's 4f shell frozen.", "r²SCAN can choose the wrong magnetic order, or give one to a crystal that really has none."], "caution": "The crystal's structure or ground state is in some doubt; see the notes after the results.", "values": {"band_gap_eV": 5.69, "gap_type": null, "least_direct_gap_eV": null, "band_gap_with_spin_orbit_eV": null}, "structure": {"cell": {"a": 5.339, "c": 25.867}, "sites": [["Pr", "3a", 0, 0, 0], ["Pr", "6c", 0, 0, 0.2498], ["Gd", "3b", 0, 0, 0.5], ["Al", "6c", 0, 0, 0.1253], ["Al", "6c", 0, 0, 0.3755], ["O", "9d", 0.4565, 0, 0], ["O", "9e", 0.4402, 0, 0.5], ["O", "18f", 0.0011, 0.546, 0.2493]], "relaxed_in": "r²SCAN", "starting_structure": "a guess, made by putting other elements into another crystal's structure, and relaxing or resizing it with learned potentials"}, "ground_state": {"method": "r²SCAN", "program": "our DFT code", "energy_above_hull_meV_per_atom": 7, "band_gap_eV": 4.29, "magnetic_order_without_the_4f_moments_of_Pr": "ferromagnetic", "kind_of_order_is_decided_in_this_method": false}, "notes_on_the_results": {"notes": ["The remaining notes are on the crystal's structure and ground state.", "The magnetic order is undecided, since the lowest states are too close to rank with confidence."]}, "run_times": {"this_property": ["Our DFT code, HSE06 single point with band energies (20 atoms, 36 k-points, bands at 3 k-points, spin-polarised): 85 s on 16 vCPUs (AMD EPYC)."]}}